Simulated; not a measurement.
{"formula": "Ti2CrPt9", "space_group": "P4/mmm", "property": "magnetic moments under pressure", "method": {"name": "r²SCAN, from cells of slightly less and more volume with the shape and atoms relaxed, at 0 K", "program": "dft", "known_error": "In our tests of r²SCAN on three strongly magnetic metals, the net moment's fall with pressure was within 12% of the measured one in two of them, but three times too small in YFe₂, and in 29 crystals whose d ln m/d ln V was 1 or more, another meta-GGA found no magnetic order in half, and typically differed by a factor of two in the rest."}, "notes": ["The values leave out spin–orbit coupling.", "The remaining notes are on the crystal's structure and ground state.", "r²SCAN can give a metal moments that are too large, or that the real one lacks, and can choose the wrong order."], "caution": "The crystal's structure or ground state is in some doubt; see the notes after the results.", "structure": {"cell": {"a": 3.915, "c": 11.746}, "sites": [["Ti", "2g", 0, 0, 0.3288], ["Cr", "1a", 0, 0, 0], ["Pt", "1c", 0.5, 0.5, 0], ["Pt", "2e", 0, 0.5, 0.5], ["Pt", "2h", 0.5, 0.5, 0.3349], ["Pt", "4i", 0, 0.5, 0.1703]], "relaxed_in": "r²SCAN", "starting_structure": "a calculated one from the Alexandria database"}, "values": {"log_moment_slope_with_log_volume": 0.47, "hydrostatic_bulk_modulus_GPa": 248}, "ground_state": {"method": "r²SCAN", "program": "dft", "energy_above_hull_meV_per_atom": 0, "magnetic_order": "ferromagnetic", "kind_of_order_is_decided_in_this_method": false}, "notes_on_the_results": {"notes": ["With 2% less and more volume (steps of 0.02 in ln V), and the shape and atoms relaxed, in the same magnetic order, the pressure changes by +5.21 and −4.69 GPa, which is a bulk modulus of 248 GPa. Each 1% of volume changes a by 0.34% and c by 0.33%.", "The integral of the spin density's size, which is 0.36 μB per atom, changes by −0.92% when squeezed and by +0.97% when stretched, so d ln m/d ln V is 0.47. The net moment changes by −0.005 and +0.004 μB per formula unit.", "The remaining notes are on the crystal's structure and ground state.", "The magnetic order is undecided, since the lowest states are too close to rank with confidence."]}, "run_times": {"this_property": ["r²SCAN relaxation in a fixed cell, 5 runs (12 atoms, 486 k-points, spin-polarised): from 16 s (2 steps) to 31 s (3 steps) on 16 vCPUs, summing to 2.1 min."]}}